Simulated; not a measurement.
{"material": "Al0.75Sc0.25N with Be on 4.17% of the cation sites and O on 4.17% of the anion sites, stress-free", "wanted": "its permittivity, stiffness and piezoelectric constants", "series": ["Wurtzites with 2 Be on cation sites and 2 O on anion sites, in a cell of 48 formula units, stress-free: the host changes", "Al0.75Sc0.25N with 2 X on cation sites and 2 O on anion sites, in a cell of 48 formula units, stress-free: the element X changes", "Al0.75Sc0.25N with n Be on cation sites and n O on anion sites, in a cell of 48 formula units, stress-free: the number n changes"], "method": "Plane-wave PAW DFT in our DFT code, at 0 K, in a neutral periodic cell of 48 formula units, Al34Sc12Be2N46O2, with a smooth cutoff centred at 570 eV (510 in HSE06). Structures were searched with the learned potential PET-MAD, and relaxed on the forces of r²SCAN+rVV10. The cations are in one fixed quasi-random arrangement. Vacancies and guest anions are on the lowest sites that a search of the stress-free phase found. The cell's a and c are relaxed, and it keeps its hexagonal shape. Values in r²SCAN, PBEsol, LDA and HSE06 are each relaxed again in that functional, on its own lattice. Gaps are between the last filled and the first empty level on four k-points that include Γ, after a search for lower electronic states. Optical permittivities and Born charges are by perturbation theory, on k-points that our DFT code refines. The ions' harmonic response, the stiffness and the Berry phases are by finite differences on the k-point (¼, ¼, ¼), and in HSE06 on those four points.", "definitions": "Permittivities are relative and at fixed strain, stiffnesses are at fixed field, and piezoelectric constants are the proper ones. All are those of one domain, with no part from moving walls, hopping defects or a change of phase. Axis 3 is c, from a cation to the anion that it bonds along c, and the tensors are averaged about it. d33f = e33/C33 and e31f = e31 − e33·C13/C33 are a clamped film's, kt² = e33²/(e33² + ε₀·ε33·C33), and the sound speed is the longitudinal one at open circuit. The effective polar frequency is that at which one vibration with all the Born charges' strength would give the ions' part of the permittivity. The shifts are means along axis 3, for a field or a strain along it, and linearity is tested only there. Coordinations are Hoppe's effective ones.", "known_errors": ["Mean errors of r²SCAN+rVV10 against measurements at room temperature, with marks that were set beforehand: undoped wurtzites' stiffness, 5% on 15 values (mark 10%); undoped wurtzites' piezoelectric constants, 17% on 6 values (mark 20%); undoped wurtzites' static permittivity, 8% on 5 values (mark 15%); AlScN's stiffness, 5% on 14 values (mark 10%) and 8% on 6 changes with doping (mark 50%); AlScN's piezoelectric constants e, 10% on 11 values (mark 20%) and 22% on 2 changes with doping (mark 50%); AlScN's piezoelectric constants d, 13% on 7 values (mark 30%); d33 in wurtzite alloys other than AlScN, 57% on 4 values (mark 30%), which misses; their gain in d33, 37% on 6 changes with doping (mark 50%); AlN alloys' coupling, 36% on 7 values (mark 30%) and 65% on 2 changes with doping (mark 50%), which misses; AlN alloys' sound speed, 6% on 5 values (mark 7%) and 20% on 3 changes with doping (mark 50%); AlN alloys' static permittivity, 19% on 8 values (mark 20%); wurtzites' optical permittivity, 12% on 11 values (mark 10%) and 37% on 5 changes with doping (mark 50%), which misses.", "For AlN and its alloys alone, the sizes were off by these amounts: static permittivity −35 to +15% (9 values); constants e −13 to +24% (14 values); constants d −22 to +28% (9 values); coupling −4 to +94% (7 values); stiffness −16 to +14% (19 values); optical permittivity −6 to −3% (3 values).", "Most alloys' measured values are films' or resonators', and laboratories differ by up to about half, so that error may not all be the method's. Strained films, GaN's piezoelectric constants and hosts other than AlN, GaN and ZnO weren't checked against measurements.", "Against denser k-meshes, in three alloys, the semilocal permittivities, stiffnesses and e33 moved by 0.2% at most, and the shears' e by under 2%.", "In 8 polar cells VASP, along our DFT code's patterns of shifts, differed on average by 12.6% in the ions' part of ε33, 1.2% in e33 and 0.3% in C33.", "In 12 nitride alloys, the standard deviation between two or three quasi-random arrangements was 0 to 8% in e33, 1 to 12% in d33f and 0 to 5% in ε33."], "phases": {"wurtzite": {"static_permittivity_33": {"r²SCAN+rVV10": 12.08, "r²SCAN": 12.08, "PBEsol": 12.94, "LDA": 12.73, "HSE06": 11.97}, "static_permittivity_11": {"r²SCAN+rVV10": 8.95, "r²SCAN": 8.98, "PBEsol": 9.5, "LDA": 9.33, "HSE06": 8.79}, "optical_permittivity_33": {"r²SCAN+rVV10": 4.94, "r²SCAN": 4.92, "PBEsol": 5.41, "LDA": 5.34, "HSE06": 4.73}, "optical_permittivity_11": {"r²SCAN+rVV10": 4.71, "r²SCAN": 4.69, "PBEsol": 5.11, "LDA": 5.06, "HSE06": 4.52}, "e33_C_per_m2": {"r²SCAN+rVV10": 2.31, "r²SCAN": 2.22, "PBEsol": 2.44, "LDA": 2.58, "HSE06": 2.32}, "e31_C_per_m2": {"r²SCAN+rVV10": -0.68, "r²SCAN": -0.65, "PBEsol": -0.69, "LDA": -0.73, "HSE06": -0.67}, "e15_C_per_m2": {"r²SCAN+rVV10": -0.25, "r²SCAN": -0.24, "PBEsol": -0.26, "LDA": -0.27, "HSE06": -0.24}, "d33_pm_per_V": {"r²SCAN+rVV10": 15.6, "r²SCAN": 14.6, "PBEsol": 19.5, "LDA": 20.7, "HSE06": 15.9}, "d31_pm_per_V": {"r²SCAN+rVV10": -5.8, "r²SCAN": -5.4, "PBEsol": -7.1, "LDA": -7.5, "HSE06": -5.8}, "d15_pm_per_V": {"r²SCAN+rVV10": -2.4, "r²SCAN": -2.2, "PBEsol": -2.6, "LDA": -2.6, "HSE06": -2.3}, "d33f_pm_per_V": {"r²SCAN+rVV10": 9.57, "r²SCAN": 9.14, "PBEsol": 11.3, "LDA": 11.67, "HSE06": 9.72}, "e31f_C_per_m2": {"r²SCAN+rVV10": -1.89, "r²SCAN": -1.79, "PBEsol": -2.1, "LDA": -2.27, "HSE06": -1.91}, "thickness_coupling_kt2_percent": {"r²SCAN+rVV10": 17.1, "r²SCAN": 16.0, "PBEsol": 19.4, "LDA": 21.1, "HSE06": 17.6}, "C33_GPa": {"r²SCAN+rVV10": 241, "r²SCAN": 243, "PBEsol": 216, "LDA": 221, "HSE06": 239}, "C11_GPa": {"r²SCAN+rVV10": 318, "r²SCAN": 318, "PBEsol": 299, "LDA": 312, "HSE06": 320}, "C12_GPa": {"r²SCAN+rVV10": 143, "r²SCAN": 140, "PBEsol": 139, "LDA": 148, "HSE06": 142}, "C13_GPa": {"r²SCAN+rVV10": 127, "r²SCAN": 124, "PBEsol": 124, "LDA": 132, "HSE06": 127}, "C44_GPa": {"r²SCAN+rVV10": 105, "r²SCAN": 105, "PBEsol": 98, "LDA": 102, "HSE06": 107}, "sound_speed_along_c_km_per_s": {"r²SCAN+rVV10": 9.34, "r²SCAN": 9.34, "PBEsol": 8.98, "LDA": 9.06, "HSE06": 9.32}, "gap_eV": {"r²SCAN+rVV10": 3.88, "r²SCAN": 3.92, "PBEsol": 3.39, "LDA": 3.35, "HSE06": 4.79}, "lattice_constants_A": {"r²SCAN+rVV10": [3.221, 4.968], "r²SCAN": [3.224, 4.981], "PBEsol": [3.227, 4.958], "LDA": [3.203, 4.909], "HSE06": [3.222, 4.965]}, "what_explains_them_in_r²SCAN+rVV10": {"c_over_a": 1.543, "mean_u": 0.3902, "least_and_most_buckling_of_a_column_A": [0.32, 0.71], "volume_per_cation_site_A3": 22.31, "density_g_per_cm3": 3.335, "by_element": {"Al": {"coordination": 4.0, "bond_A": 1.895, "bader_charge_e": 2.5, "born_charge_11_33_e": [2.61, 2.73], "shift_against_N_pm_per_MV_per_cm": 0.25, "shift_against_N_pm_per_percent_of_strain": 1.02}, "Sc": {"coordination": 4.0, "bond_A": 2.073, "bader_charge_e": 1.89, "born_charge_11_33_e": [2.96, 3.27], "shift_against_N_pm_per_MV_per_cm": 0.44, "shift_against_N_pm_per_percent_of_strain": 2.31}, "Be": {"coordination": 3.0, "bond_A": 1.712, "bader_charge_e": 1.73, "born_charge_11_33_e": [1.76, 1.98], "shift_against_N_pm_per_MV_per_cm": 0.26, "shift_against_N_pm_per_percent_of_strain": 0.7}, "N": {"coordination": 3.8, "bond_A": 1.917, "bader_charge_e": -2.34, "born_charge_11_33_e": [-2.68, -2.85]}, "O": {"coordination": 2.9, "bond_A": 1.841, "bader_charge_e": -1.71, "born_charge_11_33_e": [-2.23, -2.48], "shift_against_N_pm_per_MV_per_cm": 0.02, "shift_against_N_pm_per_percent_of_strain": -0.37}}, "largest_shear_stress_that_the_held_shape_leaves_GPa": 1.1, "vacancies'_and_guest_anions'_sites": [{"what": "O", "bonded_sites": ["Al", "Al", "Be", "Sc"], "nearest_dopant_A": 1.9}, {"what": "O", "bonded_sites": ["Al", "Al", "Al", "Be"], "nearest_dopant_A": 1.9}], "effective_polar_frequency_11_33_per_cm": [626, 513], "ions'_part_of_the_permittivity_33": {"linear": 7.13, "between fields of ±1 MV/cm": 7.12}, "with_the_ions_clamped": {"e33_C_per_m2": -0.49, "C33_GPa": 385}, "ions'_part_of_e33_C_per_m2": {"linear": 2.8, "between strains of ±0.5%": 2.8}}}}, "changes": {"from": "AlN with Sc on 25% of the cation sites, stress-free", "the wurtzite phase's static permittivity along c": {"r²SCAN+rVV10": 0.11, "r²SCAN": 0.1, "PBEsol": 0.14, "LDA": 0.15, "HSE06": 0.11, "methods_agree_on_the_sign": "yes"}, "the wurtzite phase's e33, in C/m²": {"r²SCAN+rVV10": 0.06, "r²SCAN": 0.05, "PBEsol": 0.08, "LDA": 0.09, "HSE06": 0.05, "methods_agree_on_the_sign": "yes"}, "the wurtzite phase's d33 with its plane clamped, in pm/V": {"r²SCAN+rVV10": 0.51, "r²SCAN": 0.48, "PBEsol": 0.75, "LDA": 0.83, "HSE06": 0.52, "methods_agree_on_the_sign": "yes"}, "the wurtzite phase's thickness coupling kt², in %": {"r²SCAN+rVV10": 1.0, "r²SCAN": 1.0, "PBEsol": 1.4, "LDA": 1.6, "HSE06": 1.0, "methods_agree_on_the_sign": "yes"}, "the wurtzite phase's C33, in GPa": {"r²SCAN+rVV10": -7, "r²SCAN": -8, "PBEsol": -8, "LDA": -9, "HSE06": -7, "methods_agree_on_the_sign": "yes"}}, "r²SCAN+rVV10_structure_of_the_wurtzite_phase": {"cell_A": [[9.662, 0.0, 0.0], [0.0, 11.156, 0.0], [0.0, 0.0, 9.936]], "fractional_positions": {"Al": "0.9979 0.0031 0.0001; 0.1612 0.2500 0.9992; 0.9982 0.1622 0.2493; 0.1649 0.4065 0.2464; 0.9933 0.9995 0.5023; 0.1509 0.2531 0.4985; 0.9956 0.1632 0.7502; 0.1523 0.4150 0.7512; 0.0008 0.4949 0.9915; 0.1561 0.9185 0.2571; 0.9916 0.5000 0.5055; 0.1544 0.7502 0.5027; 0.9912 0.6647 0.7492; 0.1592 0.9168 0.7478; 0.3305 0.1709 0.2608; 0.5056 0.4089 0.2576; 0.5100 0.2475 0.4976; 0.3333 0.4941 0.0058; 0.5021 0.7466 0.9998; 0.5071 0.9186 0.2574; 0.5100 0.7480 0.5057; 0.5034 0.9104 0.7466; 0.8366 0.2518 0.9956; 0.6700 0.1602 0.2557; 0.6741 0.9951 0.5041; 0.8340 0.2457 0.4996; 0.6737 0.1582 0.7450; 0.6684 0.5009 0.9957; 0.8400 0.7470 0.0055; 0.8375 0.9180 0.2534; 0.6801 0.5001 0.5101; 0.8343 0.7487 0.5014; 0.6772 0.6707 0.7557; 0.8402 0.9123 0.7494", "Sc": "0.1528 0.7491 0.9990; 0.3306 0.9992 0.0032; 0.5042 0.2526 0.9987; 0.3325 0.9937 0.4838; 0.3272 0.1668 0.7313; 0.5099 0.4179 0.7381; 0.3277 0.6704 0.2451; 0.3264 0.4936 0.4851; 0.3305 0.6654 0.7425; 0.6738 0.9943 0.9910; 0.8389 0.4135 0.2439; 0.6721 0.6686 0.2431", "Be": "0.9985 0.7068 0.2724; 0.8390 0.4568 0.7695", "N": "0.9989 0.0024 0.1919; 0.1637 0.2437 0.1928; 0.9951 0.1623 0.4406; 0.1403 0.4108 0.4328; 0.9980 0.0021 0.6925; 0.1406 0.2561 0.6872; 0.9973 0.1682 0.9406; 0.1662 0.4144 0.9441; 0.1480 0.7580 0.2062; 0.9952 0.6637 0.4402; 0.1458 0.9113 0.4456; 0.9924 0.5012 0.6979; 0.1474 0.7542 0.6972; 0.9840 0.6531 0.9381; 0.1541 0.9247 0.9372; 0.3319 0.0015 0.2254; 0.5021 0.2430 0.2114; 0.3287 0.1841 0.4556; 0.5202 0.4124 0.4525; 0.3326 0.9831 0.6958; 0.5188 0.2393 0.6877; 0.3226 0.1740 0.9409; 0.5006 0.4285 0.9452; 0.3338 0.4812 0.2051; 0.4998 0.7647 0.1882; 0.3323 0.6808 0.4611; 0.5196 0.9082 0.4463; 0.3164 0.4875 0.6901; 0.5169 0.7488 0.6952; 0.3384 0.6583 0.9617; 0.4985 0.9037 0.9352; 0.6697 0.9986 0.2014; 0.8326 0.2363 0.1883; 0.6719 0.1602 0.4470; 0.8338 0.4102 0.4527; 0.6718 0.9938 0.6989; 0.6824 0.1711 0.9311; 0.8346 0.4168 0.9427; 0.6576 0.4905 0.1859; 0.8528 0.7571 0.1958; 0.6710 0.6624 0.4516; 0.8347 0.9144 0.4456; 0.6919 0.5095 0.7011; 0.8352 0.7522 0.6924; 0.6717 0.6685 0.9528; 0.8509 0.9060 0.9394", "O": "0.0186 0.4845 0.1738; 0.8341 0.2235 0.6824"}}, "run_times": ["one phase's search with PET-MAD, and its r²SCAN+rVV10 relaxations in our DFT code, 2 runs (96 atoms): 779 to 1,634 s each on 8 vCPUs (AMD EPYC).", "r²SCAN+rVV10 relaxations and responses to fields and strains, for 1 phase, in our DFT code (96 atoms): 1,666 s on 8 vCPUs (Intel Xeon).", "the phases relaxed again in r²SCAN, in our DFT code, with steps from PET-MAD (96 atoms): 49 s on 8 vCPUs (Intel Xeon).", "r²SCAN relaxations and responses to fields and strains, for 1 phase, in our DFT code (96 atoms): 379 s on 16 vCPUs (AMD EPYC).", "the phases relaxed again in PBEsol, in our DFT code, with steps from PET-MAD (96 atoms): 52 s on 8 vCPUs (Intel Xeon).", "PBEsol relaxations and responses to fields and strains, for 1 phase, in our DFT code (96 atoms): 397 s on 16 vCPUs (Intel Xeon).", "the phases relaxed again in LDA, in our DFT code, with steps from PET-MAD (96 atoms): 47 s on 8 vCPUs (Intel Xeon).", "LDA relaxations and responses to fields and strains, for 1 phase, in our DFT code (96 atoms): 320 s on 16 vCPUs (Intel Xeon).", "HSE06 relaxations and responses to fields and strains, for 1 phase, in our DFT code (96 atoms): 3,009 s on 16 vCPUs (AMD EPYC)."]}